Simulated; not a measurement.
{"formula": "Sr2SnS5", "space_group": "P2_12_12", "property": "refractive index and optical absorption", "method": {"name": "r²SCAN by independent particles, moved to HSE06's gap, without excitons, local fields, phonons or spin–orbit coupling", "program": "dft", "known_error": "In our tests on 54 crystals with direct gaps over 1.2 eV, it missed the refractive index measured below the gap by 3% on average, while Abbe numbers were about a quarter too high, and absorption near the edge was often only half the measured."}, "notes": ["Local fields, which are strong in a molecule or a molecular ion, would lower the index most along its bonds, and can halve the birefringence.", "The onsets share the error of HSE06's gap. In our tests on 150 semiconductors to which it gave 1 to 4 eV, HSE06 missed the measured gap by 0.3 eV on average, and was up to about 1 eV too narrow in ionic ones.", "The remaining notes are on the crystal's structure and ground state.", "The gap in r²SCAN is typically 20 to 30% too narrow, by our tests."], "caution": "Some of these results are doubtful; see the notes after them.", "values": {"refractive_index_at_long_wavelengths": 2.44, "electronic_permittivity": 5.96, "refractive_index_at_589_nm": 2.66, "refractive_index_at_589_nm_by_polarisation": {"along a": 2.66, "along b": 2.72, "along c": 2.59}, "birefringence_at_long_wavelengths": 0.101, "birefringence_at_589_nm": 0.139, "abbe_number": null, "onset_of_direct_absorption_at_1_per_μm_eV": 2.38, "onset_above_band_gap_eV": 0.43, "onset_of_direct_absorption_at_10_per_μm_eV": 2.98, "direct_absorption_at_589_nm_per_μm": 0.051, "efficiency_of_an_ideal_solar_cell_0.5_μm_thick_by_direct_absorption_percent": 12.7}, "structure": {"cell": {"a": 11.767, "b": 15.806, "c": 4.102}, "sites": [["Sr", "4c", 0.1228, 0.1785, 0.4896], ["Sr", "4c", 0.2479, 0.9291, 0.4761], ["Sn", "4c", 0.0631, 0.631, 0.9465], ["S", "2a", 0, 0, 0.2641], ["S", "2b", 0, 0.5, 0.6031], ["S", "4c", 0.0511, 0.8965, 0.9868], ["S", "4c", 0.1135, 0.7269, 0.494], ["S", "4c", 0.1346, 0.3219, 0.0161], ["S", "4c", 0.2498, 0.0689, 0.9694]], "relaxed_in": "r²SCAN", "starting_structure": "a calculated one from the Materials Project"}, "ground_state": {"method": "r²SCAN", "program": "dft", "energy_above_hull_meV_per_atom": 10, "magnetic_order": "none"}, "notes_on_the_results": {"notes": ["Every transition is moved up by 0.59 eV, which makes the least direct gap 1.96 eV, as in HSE06. That is also its band gap, to within 0.02 eV.", "The transition across r²SCAN's least direct gap, at Γ, is weak: its Kane energy 2|p|²/m is 0.03 eV, as a mean over polarisations (0.10 along a, 0.00 along b and 0.00 along c). The first transition at that point whose mean Kane energy is 1 eV or more lies 0.43 eV higher.", "Direct absorption that is under 1 per μm, but can still matter in a thick piece, begins at the least direct gap of 1.96 eV.", "The polarisations' onsets lie close together: their spread, from where one reaches 1 per μm to where all do, is 0.05 eV.", "Up to 9 eV, the mean ε₂, smoothed by 0.1 eV, has peaks of 5.7 at 4.9 eV and 8.7 at 7.4 eV.", "Light of 589 nm lies above the direct gap, so the index there is the real part of a complex one, which we haven't tested and which can change fast with the wavelength. The mean index rises by 0.2449 from 656 to 486 nm, for an Abbe number of 6.8, which doesn't count, since the crystal absorbs at or near those wavelengths.", "Sunlight (AM1.5G) offers 15.6 mA/cm² above the band gap of 1.95 eV, of which a film 500 nm thick on a mirror, with no reflection at its front, absorbs 8.5. With only the radiative loss of a perfect absorber with that gap, a film's efficiency would be 12.7%.", "The remaining notes are on the crystal's structure and ground state.", "The crystal lies 10 meV per atom above another structure of this formula, one built by analogy with a form of Sr₂SnSe₅, in space group P2_12_12 too but with its atoms arranged differently."]}, "run_times": {"this_property": ["HSE06 single point with band energies (32 atoms, 12 k-points, bands at 5 k-points): 55 s on 32 vCPUs (AMD EPYC).", "r²SCAN single point with independent-particle optics (32 atoms, 24 k-points, 308 bands, k·p interpolation between the k-points): 5.4 min on 4 vCPUs (AMD EPYC).", "r²SCAN single point with independent-particle optics (32 atoms, 24 k-points, 1 k-point for the optics, 87 empty bands): 1.7 min on 4 vCPUs (AMD EPYC).", "Together these used 58 vCPU-minutes."]}}